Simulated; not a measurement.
{"formula": "PtInAl", "space_group": "Pnma", "property": "Bader charges", "method": {"name": "r²SCAN, with Bader's analysis of the density", "program": "our DFT code", "known_error": "In our tests on over 100 crystals, our DFT code's and VASP's mean charges of an element differed by 0.01 e in the median, and by about 0.3 e at most, in perchlorates, where our DFT code's match a calculation with all the electrons."}, "notes": ["A Bader charge is not an oxidation state: in a salt it's usually smaller, and in an alloy it also counts how the atoms share the space.", "Our own script averages the atoms' charges, and gives any maximum of the density on a bond between two like atoms of a non-metal or metalloid to those atoms.", "Electrons between the atoms, as in an electride, count as an atom's unless the density has a maximum there.", "The values leave out spin–orbit coupling."], "structure": {"cell": {"a": 6.568, "b": 3.952, "c": 8.187}, "sites": [["Pt", "4c", 0.2283, 0.25, 0.1385], ["In", "4c", 0.4551, 0.25, 0.8381], ["Al", "4c", 0.3587, 0.25, 0.4474]], "relaxed_in": "r²SCAN", "starting_structure": "a calculated one from the Alexandria database"}, "values": {"mean_charges_e": {"Pt": -2.57, "In": 0.66, "Al": 1.91}, "mean_basin_volumes_Å3": {"Pt": 28.7, "In": 17.5, "Al": 6.9}}, "ground_state": {"method": "r²SCAN", "program": "our DFT code", "energy_above_hull_meV_per_atom": 97, "magnetic_order": "none"}, "run_times": {"this_property": ["Our DFT code, r²SCAN single point with Bader charges (12 atoms, 420 k-points): 20 s on 16 vCPUs (Intel Xeon)."]}}